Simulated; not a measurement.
{"formula": "LiGaUCl6", "space_group": "P-31c", "property": "magnetic ordering temperature, exchange couplings and magnons", "method": {"name": "r²SCAN+U (U = 1 eV on uranium) fit to collinear orders' energies, with a classical Monte Carlo", "program": "The DFT code and UppASD 6.0.2", "known_error": "Our tests had too few crystals with such spins to give its error."}, "notes": ["These values belong to the calculated collinear order, which may well not be the real one, and another order would have others.", "The couplings are from the energies of collinear orders, with the relaxed crystal held. 9 runs were made, in cells of up to 36 atoms. The k-meshes have 8 to 32 points.", "The Curie–Weiss temperature is much rougher than an ordering temperature, and can have the wrong sign where couplings compete.", "With the same couplings, quantum spins S would have mean-field and Curie–Weiss temperatures (S + 1)/S times as large as these classical ones.", "With a U the couplings and magnons may still be too strong. Classical spins order too low, which can hide that in the temperature.", "The remaining notes are on the crystal's structure and ground state.", "The ground state's moments on uranium are the spins alone, without the orbital moments that spin–orbit coupling brings. The real moments on uranium, and their order, may be quite different, or they may vanish.", "In our tests on UO₂, CeO₂ and CeF₃, the gap in r²SCAN+U was about 1 to 3 eV too narrow (against the measured gaps in Chen and Kaltsoyannis, J. Phys. Chem. C 126, 11426, 2022; Lukens et al., Chemical Science, 2023; and Itoh et al., Journal of Luminescence, 2009).", "With spin–orbit coupling a gap in r²SCAN+U is usually too narrow, so it needn't be nearer the real one than the gap without.", "r²SCAN+U can choose the wrong magnetic order, or give one to a crystal that really has none."], "caution": "Some of these results are doubtful; see the notes after them.", "structure": {"cell": {"a": 6.716, "c": 13.089}, "sites": [["Li", "2c", "1/3", "2/3", 0.25], ["Ga", "2b", 0, 0, 0], ["U", "2d", "2/3", "1/3", 0.25], ["Cl", "12i", 0.0045, 0.3646, 0.1354]], "relaxed_in": "r²SCAN+U (U = 1 eV on uranium)", "starting_structure": "a calculated one from the Alexandria database"}, "values": {"curie_temperature_K": null}, "ground_state": {"method": "r²SCAN+U", "program": "dft", "energy_above_hull_meV_per_atom": 115, "magnetic_order": "ferromagnetic", "kind_of_order_is_decided_in_this_method": false}, "notes_on_the_results": {"notes": ["The fit is too poor for any of the figures below to be given as a value. Such a misfit comes from couplings of more than two spins, from orbitals that are filled differently in different orders, or from longer couplings than could be fitted.", "They are fitted to E = −Σ J e·e over pairs of unit vectors, so a positive J favours parallel spins. There are 2 couplings, out to 7.6 Å, which take in those of longer bonds. Of the couplings, 1 is too small to tell from none, and taken as none. The fit misses the energies by 0.05 meV per spin, where those energies span 0.44 meV per spin. The spins are U 2.0 μB, by the orders' net moments. Spin–orbit coupling is left out, and the functional describes the f moments of U badly, so what follows may be far from the truth.", "The chief couplings in meV, each with the first atom's number of such neighbours: U–U +0.09 (6 at 6.72 Å).", "All of one atom's couplings add up to: U +0.54 meV.", "In the model this order is stable against every small turn, so no spiral, canting or other order lies lower.", "In a classical Monte Carlo (UppASD) it orders at 1.0 K, against 2.1 K in mean field. In one direction its order has next to no stiffness, since its layers or chains are hardly coupled or since couplings cancel, and a lone layer or chain of such spins never quite orders. So the Monte Carlo's figure is only an estimate: the temperature at which the order spreads across the finite sample that was simulated, or across one of its layers. Whether and where the real crystal orders would depend on its anisotropy and on quantum fluctuations, which are left out. The Curie–Weiss temperature is +2.1 K for these classical spins.", "Magnons, by UppASD's linear spin-wave theory without anisotropy: their band is 0.80 meV wide, and some spins twist almost freely, at least in one direction, so no stiffness is given for the long waves.", "The remaining notes are on the crystal's structure and ground state.", "The magnetic order is undecided, since the lowest states are too close to rank with confidence.", "The gap depends on the order: in r²SCAN+U and on the same k-points, another state, with opposed spins and no net moment, has a gap that is 0.12 eV wider."]}, "run_times": {"this_property": ["r²SCAN+U single point, 2 runs (18 atoms, 32 k-points, spin-polarised): 50 to 73 s each on 4 vCPUs (Intel Xeon).", "r²SCAN+U single point, 7 runs (36 atoms, spin-polarised): from 19 s (8 k-points) to 78 s (12 k-points) on 16 vCPUs, summing to 5.0 min.", "UppASD, classical Heisenberg Monte Carlo temperature scan with the model's ground state and spin waves (2 spins and 6 couplings per cell, supercells of some thousands of spins): 24 s on 16 vCPUs (AMD EPYC).", "Together these used 94 vCPU-minutes."]}}